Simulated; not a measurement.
{"formula": "Ba4Te3", "space_group": "R-3m", "property": "orbital make-up of the electronic states", "method": {"name": "r²SCAN+rVV10, with Löwdin's projections of the states", "program": "our DFT code", "known_error": "In our tests on 61 crystals, our DFT code and VASP agreed within 0.05 eV on a centre and 1 point on a share nine times in ten, but another choice of orbitals often changes a share by 10 to 60% of itself, and typically moves a centre by 0.1 eV, or by 0.3 for an early metal's d and 0.7 for a metal's p."}, "notes": ["Our DFT code projects the states on free atoms' orbitals, made orthogonal by Löwdin's method, and our own script averages over energy, so counts and shares are approximate.", "A shell's centre is the mean energy of the middle 80% of its filled states, over all its element's atoms, and its marks are the means around their 10% and 90% points. Its count includes its share of the bonds, so a formally empty shell has one too.", "Energies are from the Fermi level, and states are counted down to −17 eV. A shell may have gaps between its marks, so its centre is a mean and needn't be a level. Weight in a distant band can pull a mark far out, and the centre too.", "Densities of states are of both spins, and are converged to about 5%, except beside narrow peaks and in dips. Those at the Fermi level are averaged over about 0.1 eV, so beside a steep edge they take in its tail.", "The rest of the states lies in shells that aren't named, such as most elements' outer s, or in no orbital, as between the atoms. Most metals' empty p shells aren't projected on, so their neighbours' counts and shares take in part of that weight.", "The empty d shell of Ba is projected on for the shares, and not for the counts.", "The d shell of Ba is wide enough to take in part of the neighbours' states, so its weight at the Fermi level can be too high.", "These states are calculated without spin–orbit coupling, which would split Ba 5p and Te 5p."], "structure": {"cell": {"a": 4.9, "c": 48.649}, "sites": [["Ba", "6c", 0, 0, 0.1256], ["Ba", "6c", 0, 0, 0.375], ["Te", "3a", 0, 0, 0], ["Te", "6c", 0, 0, 0.2489]], "relaxed_in": "r²SCAN+rVV10", "starting_structure": "a calculated one from the Alexandria database"}, "values": {"filled_shells": {"Ba 5p": {"electrons_per_atom": 6.0, "centre_eV": -14.74, "lower_mark_eV": -15.0, "upper_mark_eV": -14.4}, "Te 5s": {"electrons_per_atom": 1.9, "centre_eV": -11.45, "lower_mark_eV": -12.5, "upper_mark_eV": -11.2}, "Te 5p": {"electrons_per_atom": 5.4, "centre_eV": -3.16, "lower_mark_eV": -3.8, "upper_mark_eV": -2.7}}, "states_at_the_fermi_level_per_eV_per_atom": 0.26, "mean_states_per_eV_per_atom_in_ranges_from_the_fermi_level": {"−1.5 to 0 eV": 0.19, "−0.3 to 0 eV": 0.29, "0 to 0.3 eV": 0.38, "0 to 1.5 eV": 0.73}, "shares_at_the_fermi_level_percent": {"Ba 5d": 81, "Te 5p": 3, "the rest": 15}, "states_at_the_fermi_level_per_eV_per_atom_of_its_element": {"Ba 5d": 0.38, "Te 5s": 0.001, "Te 5p": 0.021}}, "ground_state": {"method": "r²SCAN+rVV10", "program": "our DFT code", "energy_above_hull_meV_per_atom": null, "magnetic_order": "antiferromagnetic", "kind_of_order_is_decided_in_this_method": false}, "notes_on_the_results": {"notes": ["Within 1.5 eV of the Fermi level the density of states, per eV and atom and averaged over about 0.1 eV, is highest (1.06) at +0.65 eV. It stays above half of that from +0.33 to +1.13 eV. Unaveraged, it is under 0.002, as in a gap or a very light band, from about −2.32 to −1.02 eV.", "The remaining notes are on the crystal's structure and ground state.", "The magnetic order is undecided, since the lowest states are too close to rank with confidence. The spin density's absolute value adds up to 0.69 μB per formula unit, and the moments within atomic spheres, without their signs, to 0.02. Before it's relaxed, this state lies 7.0 meV per atom below the one without spin. Another pattern of the spins is too close in energy to rank, so the pattern is in doubt, and with it the bands near the Fermi level. DFT often gives a metal weak moments that the real one lacks, so this one's may not be real.", "The lowest ferrimagnetic state lies 0.3 meV per atom above this one, with the full k-points and before either is relaxed.", "A listed phase of this formula and space group, which may be the crystal itself, relaxes to a magnetic state that is too close in energy to rank, so the kind of order isn't decided.", "The energy above the hull has no value, since the competing phases weren't searched for spins that no one atom holds, which could lower them too. The crystal's state without spin lies at least 53 meV per atom above the hull, by our list of measured and predicted phases in the same method, and perhaps much more."]}, "run_times": {"this_property": ["Our DFT code, r²SCAN+rVV10 single point with density of states, 2 runs (14 atoms, 9×9×9 k-mesh, 16×16×16 k-mesh for the density of states, spin-polarised): 4.3 to 15 min each on 16 vCPUs (Intel Xeon).", "Of these, the runs added for the analysis of the shells (methods run: r²SCAN+rVV10) used 69 vCPU-minutes.", "Of these, the runs added for the analysis of the Fermi level (methods run: r²SCAN+rVV10) used 4.1 vCPU-hours.", "A calculation may also rest on runs that weren't added for it."]}}